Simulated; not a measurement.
{"formula": "Sr6BiSb2P", "space_group": "P2_1/c", "property": "orbital make-up of the electronic states", "method": {"name": "r²SCAN+rVV10, with Löwdin's projections of the states", "program": "our DFT code", "known_error": "In our tests on 61 crystals, our DFT code and VASP agreed within 0.05 eV on a centre and 1 point on a share nine times in ten, but another choice of orbitals often changes a share by 10 to 60% of itself, and typically moves a centre by 0.1 eV, or by 0.3 for an early metal's d and 0.7 for a metal's p."}, "notes": ["Our DFT code projects the states on free atoms' orbitals, made orthogonal by Löwdin's method, and our own script averages over energy, so counts and shares are approximate.", "A shell's centre is the mean energy of the middle 80% of its filled states, over all its element's atoms, and its marks are the means around their 10% and 90% points. Its count includes its share of the bonds, so a formally empty shell has one too.", "Energies are from the valence-band top, and states are counted down to −17 eV. A shell may have gaps between its marks, so its centre is a mean and needn't be a level. Weight in a distant band can pull a mark far out, and the centre too.", "The shares of the highest filled and the lowest empty state are means over any states that are degenerate with them. Those within 0.3 eV can differ, since a flatter band nearby can outweigh that state.", "The empty d shell of Sr is projected on for the shares, and not for the counts.", "The d shell of Sr is wide enough to take in part of the neighbours' states, so its weight in the filled states can be too high.", "These states are calculated without spin–orbit coupling, which would split Bi 6p and Sb 5p.", "The remaining notes are on the crystal's structure and ground state.", "Without spin–orbit coupling, the gap in r²SCAN+rVV10 of a compound of Pb, Bi or Po can be far wider than the real one, as it is in PbTe and Bi₂Te₃.", "With spin–orbit coupling a gap in r²SCAN+rVV10 is usually too narrow, so it needn't be nearer the real one than the gap without."], "caution": "Some of these results are doubtful; see the notes after them.", "values": {"filled_shells": {"Bi 6s": {"electrons_per_atom": 1.8, "centre_eV": -9.53, "lower_mark_eV": -9.6, "upper_mark_eV": -9.2}, "Bi 6p": {"electrons_per_atom": 5.0, "centre_eV": -0.81, "lower_mark_eV": -1.9, "upper_mark_eV": -0.1}, "Sb 5s": {"electrons_per_atom": 1.8, "centre_eV": -7.87, "lower_mark_eV": -7.9, "upper_mark_eV": -7.6}, "Sb 5p": {"electrons_per_atom": 4.9, "centre_eV": -0.98, "lower_mark_eV": -1.9, "upper_mark_eV": -0.3}, "P 3p": {"electrons_per_atom": 5.0, "centre_eV": -1.3, "lower_mark_eV": -2.0, "upper_mark_eV": -0.6}}, "shares_within_0.3_eV_of_the_valence_band_top_percent": {"Bi 6p": 36, "Sb 5p": 31, "Sr 4d": 25, "P 3p": 3, "the rest": 4}, "shares_within_0.3_eV_of_the_conduction_band_bottom_percent": {"Sr 4d": 39, "Sb 5s": 8, "Sb 5p": 7, "Bi 6s": 3, "Bi 6p": 1, "P 3p": 1, "the rest": 41}, "shares_of_the_highest_filled_state_percent": {"Bi 6p": 34, "Sb 5p": 33, "Sr 4d": 28, "P 3p": 3, "the rest": 2}, "shares_of_the_lowest_empty_state_percent": {"Sr 4d": 26, "Sb 5s": 12, "Sb 5p": 4, "Bi 6s": 4, "the rest": 53}}, "structure": {"cell": {"a": 8.002, "b": 8.583, "c": 13.835, "beta": 124.78}, "sites": [["Sr", "4e", 0.1321, 0.178, 0.4358], ["Sr", "4e", 0.25, 0.7016, 0.4243], ["Sr", "4e", 0.4055, 0.0726, 0.2612], ["Bi", "2a", 0, 0, 0], ["Sb", "4e", 0.2207, 0.0779, 0.7463], ["P", "2d", 0.5, 0, 0.5]], "relaxed_in": "r²SCAN+rVV10", "starting_structure": "a calculated one from the Alexandria database"}, "ground_state": {"method": "r²SCAN+rVV10", "program": "our DFT code", "energy_above_hull_meV_per_atom": 70, "magnetic_order": "none"}, "notes_on_the_results": {"notes": ["The rest of the states lies in shells that aren't named, such as most elements' outer s, or in no orbital, as between the atoms. At the conduction-band bottom it is so large that the named shells are a poor description. Most metals' empty p shells aren't projected on, so their neighbours' counts and shares take in part of that weight."]}, "run_times": {"this_property": ["Our DFT code, r²SCAN+rVV10 single point with density of states, 2 runs (20 atoms, 3×3×3 k-mesh, 245-point k-mesh for the density of states): 91 s to 1.8 min each on 16 vCPUs (AMD EPYC).", "Of these, the runs added for the analysis of the shells (methods run: r²SCAN+rVV10) used 29 vCPU-minutes.", "Of these, the runs added for the analysis of the band edges (methods run: r²SCAN+rVV10) used 24 vCPU-minutes.", "A calculation may also rest on runs that weren't added for it."]}}